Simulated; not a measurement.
{"formula": "Cs3Ho2TmTe6", "space_group": "C2/m", "property": "relaxed structure and formation energy", "method": {"name": "r²SCAN+rVV10", "program": "our DFT code"}, "notes": ["A learned potential took the relaxation's first steps, and DFT finished it. No distortion of lower symmetry was looked for, except any that an order of spins or orbitals brings, so the crystal may be unstable against one.", "The values with spin–orbit coupling rest on a further run, with no atom moved. All the others leave it out. In our tests on six compounds, our DFT code and VASP differed by 0.01 eV per atom on average in the coupling's effect on the formation energy.", "The hull is built from a list of measured and predicted phases of these elements, in the same method. Most of those were relaxed by a learned potential and then loosely by DFT, which in a few left the potential's cell as it was.", "A label such as Cs1 counts that element's sites, in the structure's order.", "The formation energy is relative to bcc Cs, hcp Ho (taken without spin, though weak 5d moments would lower that metal by about 20 meV per atom in r²SCAN with 4f frozen), hcp Tm (taken without spin, though weak 5d moments would lower that metal by about 25 meV per atom in r²SCAN with 4f frozen) and trigonal Te.", "Our list of phases has no other structure of this formula, so none was compared.", "Ho and Tm are calculated as trivalent, with their 4f electrons held in the core, so those moments and levels are left out. Their PAW files are pslibrary's, regenerated with an added f projector that was set by agreement with VASP.", "Holding 4f in the core leaves false steps in formation energy from one lanthanide to the next. The energy above the hull mostly cancels these steps. A frozen 4f shell overstates the lanthanides' contraction. In our r²SCAN tests against measured cells, insulators' volumes were typically 2% too large with Pr or Nd and 1 to 2% too small with Dy to Tm, against 0.5% too large with Y, La or Lu. Tm's empty 4f level may really lie below the conduction band, and narrow the gap.", "The gap in r²SCAN+rVV10 is typically 20 to 30% too narrow, by our tests.", "With spin–orbit coupling a gap in r²SCAN+rVV10 is usually too narrow, so it needn't be nearer the real one than the gap without.", "Its values with spin–orbit coupling are our DFT code's without it, plus the changes that VASP finds in r²SCAN, since our DFT code can't add it with our PAW files that hold 4f electrons in the core."], "structure": {"cell": {"a": 7.73, "b": 13.389, "c": 9.215, "beta": 106.24}, "sites": [["Cs", "2a", 0, 0, 0], ["Cs", "4g", 0, 0.3325, 0], ["Ho", "4h", 0, 0.1666, 0.5], ["Tm", "2d", 0, 0.5, 0.5], ["Te", "4i", 0.232, 0, 0.6901], ["Te", "8j", 0.2289, 0.3343, 0.6897]], "relaxed_in": "r²SCAN+rVV10", "before_relaxation": {"source": "a calculated one from the Alexandria database", "space_group": "C2/m", "cell": {"a": 7.845, "b": 13.587, "c": 9.289, "beta": 106.36}, "sites": [["Cs", "2a", 0, 0, 0], ["Cs", "4g", 0, 0.3327, 0], ["Ho", "4h", 0, 0.1666, 0.5], ["Tm", "2d", 0, 0.5, 0.5], ["Te", "4i", 0.2314, 0, 0.6885], ["Te", "8j", 0.2285, 0.3342, 0.6883]]}}, "values": {"formation_energy_eV_per_atom": -1.645, "energy_above_hull_meV_per_atom": 1, "band_gap_eV": 1.52, "gap_is_direct": false, "least_direct_gap_eV": 2.15, "density_g_per_cm3": 6.03, "volume_Å3_per_atom": 38.15, "magnetic_order_without_4f_moments": "none", "formation_energy_with_spin_orbit_eV_per_atom": -1.632, "band_gap_with_spin_orbit_eV": 1.22, "least_direct_gap_with_spin_orbit_eV": 1.96, "dimensions_of_bonding": 3, "is_polar": false, "nearest_neighbours_Å": {"Tm–Te": 3.06, "Ho–Te": 3.08, "Cs–Te": 3.76}, "neighbours": {"Cs1": "6 Te (4 at 3.76 and 2 at 3.77 Å)", "Cs2": "6 Te (4 at 3.76 and 2 at 3.77 Å)", "Ho": "6 Te at 3.08 Å [HoTe₆ octahedron, angles 86 to 93°]", "Tm": "6 Te at 3.06 Å [TmTe₆ octahedron]", "Te1": "1 Tm at 3.06 Å, 2 Ho at 3.08 Å and 3 Cs (2 at 3.76 and 1 at 3.77 Å)", "Te2": "1 Tm at 3.06 Å, 2 Ho at 3.08 Å and 3 Cs (2 at 3.76 and 1 at 3.77 Å)"}, "lowest_mixture_of_other_formulas": [{"formula": "CsHoTe2", "space_group": "P6_3/mmc", "share_of_atoms": 0.667, "formation_energy_eV_per_atom": -1.654, "structure_is_by_analogy": true}, {"formula": "CsTmTe2", "space_group": "P6_3/mmc", "share_of_atoms": 0.333, "formation_energy_eV_per_atom": -1.633, "structure_is_by_analogy": true}], "energy_above_that_mixture_meV_per_atom": 1}, "notes_on_the_results": {"notes": ["Through its 6 Te, Ho shares edges with 3 Ho and 3 Tm. Through its 6 Te, Tm shares edges with 6 Ho. That count leaves out Cs.", "No moments survive from a start with parallel spins.", "The band gap is indirect, from Γ to the zone-boundary point k = (0.5, 0.5, −0.5). The least direct gap lies at a point near k = (0.51, 0.29, −0.45). Here k is in the reciprocal axes of the conventional cell.", "In VASP's r²SCAN, the gap with spin–orbit coupling is 1.26 eV, against 1.57 eV without it. Its band edges weren't searched for again with spin–orbit coupling, so its gap with that may be too wide."], "on_the_method": {"known_error": "On compounds with a large volume per atom in our tests, it missed measured formation enthalpies by 0.06 eV per atom and volumes by 1.7% on average. Its competing phases and elements may have used any of our builds. Put on one zero, their energies agreed within 0.13 meV per atom in nine of ten, but about one magnetic run in fifty ended in another state."}}, "run_times": {"relaxation_and_ground_state": ["The learned potential PET-OMat, first guess at the structure, which DFT may not use (12 atoms): 8 s on 4 vCPUs (Intel Xeon).", "Our DFT code, r²SCAN+rVV10 single point (12 atoms, 3×3×3 k-mesh, spin-polarised): 34 s on 4 vCPUs (Intel Xeon).", "Our DFT code, r²SCAN+rVV10 relaxation, 2 runs (12 atoms): 7 s (100 k-points, 2 steps) and 14 s (3×3×3 k-mesh, 6 steps) on 16 vCPUs.", "Our DFT code, r²SCAN+rVV10 single point with band energies, 3 runs (12 atoms, 3×3×3 k-mesh): from 7 s (bands at 52 k-points) to 31 s (bands at 56 k-points) on 16 vCPUs, summing to 56 s.", "Our DFT code, r²SCAN+rVV10 single point with band energies (12 atoms, 3×3×3 k-mesh, bands at 15 k-points): 33 s on 4 vCPUs (Intel Xeon)."]}}